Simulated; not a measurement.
{"title": "Pt dissolved in Ni₂Al₃", "series": ["Guests in Ni₂Al₃, on the Al site", "Guests in Ni₂Al₃, on the Ni site", "Pt in intermetallic compounds, on a host atom's site"], "method": "Plane-wave PAW DFT in our DFT code, in a neutral periodic cell of the ideal crystal, of fixed size, at 0 K, with no zero-point energy or spin–orbit coupling. The learned potential PET-MAD-S 1.6 proposed starting structures, and gives none of the values. r²SCAN relaxed them with quicker settings: a 2×2×2 k-mesh, a smearing of 0.2 eV, coarser grids, larger cores for a host's late metals, and plane waves that fade out around 390 eV. r²SCAN's energies are single points at those structures, on a 6×6×6 mesh (interpolated from a coarser one) with that cutoff at 570 eV and a search for lower electronic and magnetic states, and are extrapolated from a smearing of 0.1 eV to none. PBEsol, RPBE and optB86b-vdW gave single points on the coarse mesh, with spin only where r²SCAN has moments and with those structures stretched to each one's own lattice, and take r²SCAN's correction for the mesh.", "definitions": "A solution energy is that of putting one guest atom in the crystal, and is positive where that costs energy. The guest comes from face-centred cubic Pt. A removed host atom goes to a reservoir at either of two limits. Each is where the host meets that pure element (face-centred cubic Ni; face-centred cubic Al) or, if that comes first, where the other element's vacancies cost nothing. Each method has its own limits, which are named as in r²SCAN. These are outer bounds, which ignore antisites, the host's other compounds and any that the guest would form. A relaxation volume is by how much the defect would swell the crystal at a fixed shape (which the bulk modulus also assumes), from the cell's pressure. The strain energy is roughly what that swelling would take off the solution energy, and hasn't been taken off. A route's highest saddle includes the making of any vacancy, and so is its activation energy in equilibrium, along its easiest direction. Routes and sites that aren't listed aren't compared, and may be lower.", "known_errors": "These solution energies haven't been checked against measurements. In compounds, activation energies were on average 51% off the measured ones, and 9 of 10 were too high. That misses our mark for the values. In tests, a final mesh 1.6 times as dense moved 9 solution energies by 0.03 eV on average (0.9% of their size, and 0.06 eV at most). Cells of twice the size moved 15 solution energies by 0.05 eV on average (1.4% of their size, and 0.19 eV at most). VASP in our DFT code's place moved 9 solution energies by 0.01 eV on average (0.3% of their size, and 0.03 eV at most).", "doubts": ["Some of these results are doubtful; see the notes after them."], "host": {"name": "Ni₂Al₃", "structure": "Ni₂Al₃ type", "space_group": "P-3m1 (164)", "r²SCAN lattice constants, Å": [4.005, 4.005, 4.869], "r²SCAN bulk modulus, GPa": 145, "supercell": "90 sites, at least 11.96 Å from their images", "formation energy, eV per atom": {"r²SCAN": -0.64, "PBEsol": -0.62, "RPBE": -0.6, "optB86b-vdW": -0.62}, "r²SCAN mean Bader charges, e": {"Ni": -2.75, "Al": 1.83}, "r²SCAN chemical potentials, in eV from the pure elements'": {"Ni-rich": {"Ni": 0.0, "Al": -1.07}, "Al-rich": {"Ni": -1.6, "Al": 0.0}}}, "sites": {"on the Ni site": {"solution energy, eV": {"against pure Ni": {"r²SCAN": -0.9, "PBEsol": -0.72, "RPBE": -0.8, "optB86b-vdW": -0.72}, "Ni-rich": {"r²SCAN": -0.9, "PBEsol": -0.72, "RPBE": -0.8, "optB86b-vdW": -0.72}, "Al-rich": {"r²SCAN": -2.5, "PBEsol": -2.28, "RPBE": -2.29, "optB86b-vdW": -2.27}}, "agreement": "r²SCAN, PBEsol, RPBE and optB86b-vdW put its value against pure Ni from -0.90 to -0.72 eV, a spread of 20% of r²SCAN's value.", "in r²SCAN": {"guest's nearest atoms' distances, Å": {"Al": [2.46, 2.5, 2.5, 2.5, 2.53, 2.57, 2.57, 2.57], "Ni": [2.77, 2.77, 2.77]}, "guest's Bader charge, e": -3.8, "guest's Bader volume, Å³": 31.6, "guest's moment, μB": 0.0, "relaxation volume, Å³": 7.0, "those distances in the perfect crystal, Å": {"Al": [2.42, 2.42, 2.42, 2.42, 2.44, 2.52, 2.52, 2.52], "Ni": [2.72, 2.72, 2.72]}, "guest's distance from the site, Å": 0.05, "largest move of a host atom, Å": 0.07, "strain energy of the fixed cell, eV": 0.02, "atoms around the guest (x y z from it, Å)": "Al 0.00 0.00 2.46; Al 0.00 -2.37 -0.79; Al -2.05 1.18 -0.79; Al 2.05 1.18 -0.79; Al 0.00 0.00 -2.53; Al 2.06 -1.19 0.98; Al -2.06 -1.19 0.98; Al 0.00 2.38 0.98; Ni -2.02 -1.17 -1.49; Ni 2.02 -1.17 -1.49; Ni 0.00 2.33 -1.49"}}, "on the Al site": {"solution energy, eV": {"against pure Al": {"r²SCAN": 0.57, "PBEsol": 0.49, "RPBE": 0.41, "optB86b-vdW": 0.5}, "Ni-rich": {"r²SCAN": -0.5, "PBEsol": -0.54, "RPBE": -0.58, "optB86b-vdW": -0.53}, "Al-rich": {"r²SCAN": 0.57, "PBEsol": 0.49, "RPBE": 0.41, "optB86b-vdW": 0.5}}, "agreement": "r²SCAN, PBEsol, RPBE and optB86b-vdW put its value against pure Al from 0.41 to 0.57 eV, a spread of 28% of r²SCAN's value.", "in r²SCAN": {"guest's nearest atoms' distances, Å": {"Ni": [2.54, 2.55, 2.6, 2.61, 2.61], "Al": [2.59, 2.59, 2.59, 2.83, 2.83, 2.83]}, "guest's Bader charge, e": -1.75, "guest's Bader volume, Å³": 24.7, "guest's moment, μB": 0.0, "relaxation volume, Å³": 1.4, "those distances in the perfect crystal, Å": {"Ni": [2.42, 2.44, 2.52, 2.52, 2.52], "Al": [2.73, 2.73, 2.73, 2.88, 2.88, 2.88]}, "guest's distance from the site, Å": 0.06, "largest move of a host atom, Å": 0.15, "strain energy of the fixed cell, eV": 0.0, "atoms around the guest (x y z from it, Å)": "Ni 0.00 0.00 2.54; Ni 0.00 0.00 -2.55; Al 0.00 -2.20 1.36; Al -1.91 1.10 1.36; Al 1.91 1.10 1.36; Ni 0.00 -2.36 -1.10; Ni 2.05 1.18 -1.10; Ni -2.05 1.18 -1.10; Al -1.97 -1.14 -1.68; Al 0.00 2.28 -1.68; Al 1.97 -1.14 -1.68", "each Wyckoff site's energy over the lowest, with the quicker settings, eV": [["1a", 0.74], ["2d", 0.0]]}}}, "compared": {"Ni-rich": {"lowest of these sites": {"r²SCAN": "Ni site", "PBEsol": "Ni site", "RPBE": "Ni site", "optB86b-vdW": "Ni site"}, "each route's highest saddle over the guest on its lowest site, eV": {"by Ni vacancies": {"r²SCAN": 4.84, "PBEsol": 4.6, "RPBE": 4.3, "optB86b-vdW": 4.43}, "by Al vacancies": {"r²SCAN": 3.6, "PBEsol": 3.2, "RPBE": 2.88, "optB86b-vdW": 3.01}}, "lowest of these routes": {"r²SCAN": "by Al vacancies", "PBEsol": "by Al vacancies", "RPBE": "by Al vacancies", "optB86b-vdW": "by Al vacancies"}}, "Al-rich": {"lowest of these sites": {"r²SCAN": "Ni site", "PBEsol": "Ni site", "RPBE": "Ni site", "optB86b-vdW": "Ni site"}, "each route's highest saddle over the guest on its lowest site, eV": {"by Ni vacancies": {"r²SCAN": 3.24, "PBEsol": 3.04, "RPBE": 2.82, "optB86b-vdW": 2.89}, "by Al vacancies": {"r²SCAN": 7.32, "PBEsol": 6.82, "RPBE": 6.35, "optB86b-vdW": 6.61}}, "lowest of these routes": {"r²SCAN": "by Ni vacancies", "PBEsol": "by Ni vacancies", "RPBE": "by Ni vacancies", "optB86b-vdW": "by Ni vacancies"}}}, "notes_on_the_results": {"doubts": ["The route by Al vacancies has doubts, which its own record lists."]}, "run_times": ["r²SCAN relaxation of the perfect supercell, in our DFT code (90 atoms): 26 s on 16 vCPUs (AMD EPYC).", "r²SCAN single points at the full cutoff, on the fine mesh with a search for lower electronic states, and on the coarse mesh, in our DFT code, 3 runs (90 atoms): 26 to 31 s each on one H100.", "single points in PBEsol, RPBE, optB86b-vdW, in our DFT code, 3 runs (90 atoms): 12 to 14 s each on one H100.", "relaxations of a reference crystal or molecule in each functional, in our DFT code, 8 runs (1 to 5 atoms): 6 to 53 s each on 8 vCPUs (AMD EPYC, AMD EPYC 9755).", "a search for single sites' forms with the learned potential PET-MAD-S 1.6, which only proposes structures, 2 runs (90 atoms): 44 to 89 s each on 4 vCPUs (Intel Xeon).", "r²SCAN relaxations of one site, in our DFT code, 2 runs (90 atoms): 36 to 64 s each on 8 vCPUs (AMD EPYC 9755)."]}